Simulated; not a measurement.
{"series": "The residual resistivity of amorphous Mo–N–O with Mo:N about 3:2", "what_changes": "the share of O", "about": "These values are gathered from the members' own records, and the series may have further members that aren't given here. A pair of members is compared in the methods that have both. The methods disagree on it if two put it in opposite orders, each by more than any stated margin, and it's otherwise too close to tell if one is within that margin. Signs are counted likewise. A percentage is null where the mean size is within the margin. Agreement between methods doesn't show that they're right.", "quantities": [{"quantity": "the residual resistivity, in µΩ·cm", "methods_and_checks": ["The Kubo–Greenwood formula on plane-wave DFT in VASP, with our own extrapolation from an added scattering rate η to none, in three glasses of about 140 atoms that a learned potential quenched, with their atoms at rest after relaxations by a learned potential and then PBEsol. The cells' scatter leaves a value unsure by several per cent or more, in all the methods alike, so close members' order is unsure. We haven't tested the size of the glass's cell, or the speed of its quench. This method missed its lab check on glasses. r²SCAN (or PBEsol, for one with moments) was off by a factor of 1.5 on average, where our limit for passing is 1.35, against the measured resistivities of 14 amorphous alloys of transition metals with Si, Al or N. It was too low for 12 of them, and sevenfold too low for the richest in Si. It also put two of Ti with Si in the wrong order, among three pairs that differ only in composition. All were of two elements, only one had N, and none had Cu, Ru, Rh, Ir, B, C, O or two transition metals."], "members": [{"member": "10.0 at.% O", "note": "A relaxation stopped early, with forces of up to 0.15 eV/Å and pressures of up to 0.1 GPa.", "r²SCAN": 233.0, "PBEsol": 216.0, "LDA": 215.0}, {"member": "25.0 at.% O", "note": "Above about 300 µΩ·cm, localisation and the functionals' too small gaps matter, so the true value may be far higher.", "r²SCAN": 350.0, "PBEsol": 322.0, "LDA": 320.0}], "agreement": {"margin": 10.0, "all methods": {"on_each_member's_sign": {"agree": 2, "disagree": 0}, "on_each_pair's_order": {"agree": 1, "disagree": 0}}, "PBEsol against r²SCAN": {"on_each_member's_sign": {"agree": 2, "disagree": 0}, "on_each_pair's_order": {"agree": 1, "disagree": 0}, "mean_difference": -22.5, "mean_absolute_difference_as_percent_of_the_mean_size": 7.7, "mean_absolute_difference_in_changes_between_members_as_percent_of_their_mean_size": 9.4}, "LDA against r²SCAN": {"on_each_member's_sign": {"agree": 2, "disagree": 0}, "on_each_pair's_order": {"agree": 1, "disagree": 0}, "mean_difference": -24.0, "mean_absolute_difference_as_percent_of_the_mean_size": 8.2, "mean_absolute_difference_in_changes_between_members_as_percent_of_their_mean_size": 10.3}}}]}